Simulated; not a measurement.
{"formula": "Ba2PrRuO6", "space_group": "C2/m", "property": "dielectric response", "method": {"name": "r²SCAN finite displacements for the vibrations and the Born charges, by forces and Berry phases, and HSE06 perturbation theory for the electronic permittivity, at 0 K, in its magnetic order", "program": "our DFT code", "known_error": "In our tests of this method on magnetic insulators in which HSE06 gave a value, most of them with a U, the electronic permittivity was typically 5% from the measured one (12 crystals, whose mean errors reached 10%), and the static one typically 7% (15, many measured at room temperature, whose mean errors reached 21%), but no tested crystal had 4f in the core or had a moment on a 4d or 5d metal."}, "notes": ["The indices and the reflectance, at normal incidence, hold well below the gap and above the vibrations, and the polarisability is by Clausius and Mossotti's relation. A single permittivity is a mean over directions, and the single index and the reflectance follow from the mean electronic permittivity. The principal indices are listed lowest first, and the birefringence is their spread.", "Tensors have x along a and y in the plane of a and b, and a Born tensor is that of the atom at its site's listed position, with a row for each direction of the field. An element's sites are numbered in the structure's order.", "The listed frequencies are harmonic, at Γ and transverse, with each degenerate set given once. Stability away from Γ wasn't calculated.", "The remaining notes are on the crystal's structure and ground state.", "Pr is calculated as trivalent, with its 4f electrons held in the core, so their moment and levels are left out. Its PAW file is pslibrary's, regenerated with an added f projector that was set by agreement with VASP.", "Pr's filled 4f level can really lie above the anions' bands, and narrow the gap greatly.", "r²SCAN can choose the wrong magnetic order, or give one to a crystal that really has none."], "caution": "Some of these results are doubtful; see the notes after them.", "values": {"static_permittivity": 27.5, "electronic_permittivity": 5.03, "ionic_permittivity": 22.5, "refractive_index": 2.24, "principal_refractive_indices": [2.238, 2.245, 2.248], "birefringence": 0.01, "reflectance_below_the_gap": 0.147, "electronic_polarisability_Å3_per_formula_unit": 21.3, "static_permittivity_tensor": [[27.3, 0, 0.8], [0, 29.4, 0], [0.8, 0, 25.8]], "electronic_permittivity_tensor": [[5.05, 0, 0.01], [0, 5.01, 0], [0.01, 0, 5.05]], "born_charges_e": [{"site": "Ba", "mean": 2.7, "tensor": [[2.69, 0, 0], [0, 2.7, 0], [-0.1, 0, 2.72]]}, {"site": "Pr", "mean": 5.55, "tensor": [[5.52, 0, -0.46], [0, 5.48, 0], [0.38, 0, 5.66]]}, {"site": "Ru", "mean": 6.23, "tensor": [[6.27, 0, 0.05], [0, 6.24, 0], [-0.04, 0, 6.19]]}, {"site": "O1", "mean": -2.86, "tensor": [[-3.69, 0, -1.52], [0, -1.72, 0], [-1.62, 0, -3.17]]}, {"site": "O2", "mean": -2.87, "tensor": [[-2.44, 1.05, 0.86], [1.03, -3.42, -1.26], [0.77, -1.21, -2.74]]}], "infrared_active_frequencies_cm-1": [99, 102, 112, 182, 184, 187, 230, 245, 262, 340, 344, 347, 508, 509, 516], "permittivity_that_each_adds": [3.64, 3.07, 2.08, 2.66, 2.63, 2.93, 0.01, 0.04, 0.03, 0.65, 0.69, 0.77, 1.12, 1.09, 1.03], "other_optical_frequencies_cm-1": [40, 49, 95, 95, 100, 137, 348, 351, 360, 555, 561, 755], "highest_polar_longitudinal_frequency_cm-1": 709}, "structure": {"cell": {"a": 10.426, "b": 6.018, "c": 6.074, "beta": 125.27}, "sites": [["Ba", "4i", 0.2482, 0, 0.7453], ["Pr", "2a", 0, 0, 0], ["Ru", "2d", 0, 0.5, 0.5], ["O", "4i", 0.273, 0, 0.2243], ["O", "8j", 0.0258, 0.2707, 0.2998]], "relaxed_in": "r²SCAN", "starting_structure": "a calculated one from the Materials Project"}, "ground_state": {"method": "r²SCAN", "program": "our DFT code", "energy_above_hull_meV_per_atom": 0, "magnetic_order_without_4f_moments": "antiferromagnetic"}, "notes_on_the_results": {"notes": ["Perturbation theory here doesn't take r²SCAN with spin, so the electronic permittivity is HSE06's, on the same structure. The field's k-mesh was a little too coarse. So HSE06's response is corrected by half of the change that PBEsol+U shows from that mesh to a converged one, since HSE06's electronic permittivity changed by about that share in our tests. Uncorrected, the mean electronic permittivity is 5.00.", "Of the 22.5 that the ions add to the mean permittivity, 3.64 comes from the vibration at 99 cm⁻¹ (kinetic energy 54% Ba, 21% O, 14% Ru and 11% Pr), 3.07 from that at 102 cm⁻¹ (54% Ba, 19% O, 15% Ru and 12% Pr) and 2.93 from that at 187 cm⁻¹ (59% Pr and 32% O). The polar vibrations' mean frequency, weighted by what each adds and taken over inverse squares, is 142 cm⁻¹.", "The lowest optical vibration's kinetic energy is 100% O, and the highest one's 100% O.", "Where the gap without exact exchange is narrow or closed, as it is here, HSE06's electronic permittivity can be far off.", "The structure's symmetry forbids piezoelectricity.", "For comparison, the crystal was relaxed again and calculated wholly in PBEsol, with a U of 3.5 eV on Ru. Its volume there is 2.1% smaller. Its gap on the k-mesh is then 1.19 eV. That gives a mean electronic permittivity of 6.17 and a static one of 28.0, with the lowest vibration at 52 cm⁻¹. That relaxation, and any run in PBEsol with phonons or Berry phases, count in this record's times, but not in its values.", "The remaining notes are on the crystal's structure and ground state.", "The crystal's relaxation began in space group P2_1/c with 20 atoms in the primitive cell, and ended within 0.03 Å of the higher symmetry of space group C2/m.", "Without a U, the gap in r²SCAN of a compound with moments on an open d shell can be several times too narrow.", "The ground state leaves out spin–orbit coupling, which is strong on Ru, and can change or remove the moments, and with them the order and any gap."]}, "run_times": {"this_property": ["Our DFT code, r²SCAN finite-difference Γ-point phonons with their ground state (20 atoms, 72 k-points, spin-polarised): 65 min on 16 vCPUs (Intel Xeon).", "Our DFT code, r²SCAN single point with Berry-phase polarisation, 31 runs (20 atoms, 180 k-points, spin-polarised): 25 s to 3.1 min each on 16 vCPUs, summing to 38 min.", "Our DFT code, HSE06 single point (20 atoms, 36 k-points, spin-polarised): 5.3 min on 16 vCPUs (AMD EPYC).", "Our DFT code, HSE06 DFPT permittivity and Born charges with their ground state (20 atoms, 36 k-points, spin-polarised): 54 min on 32 vCPUs (Intel Xeon).", "Our DFT code, PBEsol+U single point (20 atoms, 36 k-points, spin-polarised): 35 s on 4 vCPUs (Intel Xeon).", "Our DFT code, PBEsol+U single point (20 atoms, 108 k-points, spin-polarised): 88 s on 16 vCPUs (Intel Xeon).", "Our DFT code, PBEsol+U single point with band energies, 5 runs (20 atoms, spin-polarised): from 19 s (108 k-points, bands at 29 k-points) to 57 s (120 k-points, bands at 15 k-points) on 16 vCPUs, summing to 2.7 min.", "Our DFT code, PBEsol+U DFPT permittivity and Born charges with their ground state (20 atoms, 36 k-points, spin-polarised): 77 s on 16 vCPUs (AMD EPYC).", "Our DFT code, PBEsol+U DFPT permittivity and Born charges with their ground state (20 atoms, 72 k-points, 288-point k-mesh for the field's response in a reduced basis, spin-polarised): 7.4 min on 32 vCPUs (Intel Xeon).", "Our DFT code, PBEsol+U relaxation, 2 runs (20 atoms, spin-polarised): 71 s (36 k-points, 7 steps) and 2.0 min (120 k-points, 2 steps) on 16 vCPUs (Intel Xeon).", "Our DFT code, PBEsol+U DFPT Γ-point phonons, permittivity and Born charges with their ground state (20 atoms, 72 k-points, 288-point k-mesh for the field's response in a reduced basis, spin-polarised): 22 min on 32 vCPUs (Intel Xeon).", "Together these used 76 vCPU-hours."]}}